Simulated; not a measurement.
{"formula": "Mg2CdTeSe2", "space_group": "Cmc2_1", "property": "barrier to an ion's migration", "of": {"ion": "Mg", "charge": 2, "mechanism": "vacancy", "path": "the easiest"}, "method": {"name": "r²SCAN+rVV10 in a supercell, on paths from nudged elastic bands in the learned potential PET-MAD", "program": "The DFT code, with UPET 0.3.1 and ASE 3.30 for the paths", "known_error": "For doubly charged ions in crystals without moments we have compared only four barriers with measurements, which plain r²SCAN missed by 0.1 to 0.3 eV, three of them too low."}, "notes": ["The barrier is the least energy, above the lowest form of one isolated vacancy, at which the hops that were found join into an endless path. The energy to make the vacancy, its binding to other defects, and zero-point motion are left out.", "The supercell has 48 atoms and repeats every 10.3 Å, with the crystal's lattice held. The vacancy is made by removing Mg²⁺, against a uniform background charge, so no polaron goes with it.", "The potential's own figures and the size corrections come from structures that the learned potential PET-MAD relaxed and DFT didn't. The potential was trained on r²SCAN, and has no notion of charge.", "Each energy has its own size correction, for the strain between the defect and its periodic copies, which the potential finds in a cell of 288 atoms. By a sum over point charges, the charge's interaction with its copies makes the barrier too high by about 0.6 eV divided by the static permittivity, which wasn't calculated.", "The search follows a limited number of forms and hops, and can miss a lower path.", "Fixed settings of the search for hops, unless a run says otherwise: BFGS relaxes the defect's forms to 0.015 eV/Å or for 150 steps, whichever comes first. Each hop is first relaxed halfway along, in up to 5 of the roomiest ways past the atoms in between. Only hops that may bear on a barrier, and a few more, get a band, by one of those ways. Another way gets one only if its middle lies below that band's top, so a lower way can be missed. A band starts with 5 to 9 images between its ends, and has springs of 1 eV/Å² and the improved tangent. FIRE moves it to 0.3 eV/Å or for 25 steps, and then, with its top image climbing and looser limits for the others, to 0.04 eV/Å or for 80 steps. A band that passes a resting place is split there. A top image that hasn't settled is then moved on its own, by BFGS. A hop is given up if its ends relax to other places, if over 0.12 eV/Å is left on its top image, or if an atom jumps over 2.2 Å between images. In a larger cell BFGS relaxes each form and saddle to 0.01 eV/Å or for 110 steps, with a saddle kept from moving along its unstable mode, or along its band if none is found. It counts as lost there if its fastest atom's distance to one of its 4 nearest neighbours changes by over 0.3 Å. Any band still running 120 minutes into the search is stopped, and so is any relaxation at 180 minutes.", "Fixed settings of the denser bands in PET-MAD: up to 12 hops that still have no saddle, and may decide the easiest path or the barrier that was asked for, get such bands from two starts, and keep the lower. Those have 7 to 35 images between their ends, whatever number the run has set, and springs of 5 eV/Å². FIRE moves them whole for up to 250 steps, and only then do their top images climb, by BFGS. They are given up 220 minutes into the search, and in this potential the search's other two limits on time are 180 minutes longer than usual.", "Fixed settings of DFT's correction of a hop: it takes up to 10 quasi-Newton steps, which start from the potential's force constants and move no atom over 0.2 Å. They end once the next is predicted to change the energy by under 0.02 eV, or 0.06 after the last that is allowed, and that change is added. A saddle whose first forces reach 0.15 eV/Å (rms) is also tested by a step off it, if any step is left.", "The values leave out spin–orbit coupling.", "The remaining notes are on the crystal's structure and ground state.", "The gap in r²SCAN+rVV10 is typically 20 to 30% too narrow, by our tests.", "With spin–orbit coupling a gap in r²SCAN+rVV10 is usually too narrow, so it needn't be nearer the real one than the gap without."], "structure": {"cell": {"a": 13.077, "b": 7.498, "c": 7.064}, "sites": [["Mg", "8b", 0.1778, 0.156, 0], ["Cd", "4a", 0, 0.3163, 0.4743], ["Te", "4a", 0, 0.3206, 0.8734], ["Se", "8b", 0.1733, 0.1613, 0.3641]], "relaxed_in": "r²SCAN+rVV10", "starting_structure": "a calculated one from the Alexandria database"}, "values": {"barrier_eV": 0.74, "path_crosses_the_crystal": "along b", "hops_calculated_in_DFT": [{"between": "two Mg sites", "length_Å": 4.2, "direction": "in the ab plane", "saddle_above_the_lowest_form_eV": 0.74}], "neighbours_of_the_moving_ion": {"at_the_limiting_saddle": "2 Se at 2.46 to 2.61 Å and 1 Te at 2.91 Å", "nearest_other_atom_there": "Se at 3.02 Å", "nearest_Se_there_had_they_not_moved": "2.17 to 2.62 Å", "nearest_Se_when_it_is_on_its_lattice_site": "3 at 2.57 Å"}, "size_correction_in_the_barrier_eV": 0.02, "by_the_learned_potential_alone": {"barrier_eV": 0.71, "energies_along_the_limiting_hop_without_size_correction_eV": [0.01, 0.26, 0.6, 0.66, 0.68, 0.69, 0.55, 0.18, 0.01], "limiting_hop_bows_by_Å": 0.8}}, "ground_state": {"method": "r²SCAN+rVV10", "program": "dft", "energy_above_hull_meV_per_atom": 57, "magnetic_order": "none"}, "notes_on_the_results": {"notes": ["On the potential's vacancy and saddle, r²SCAN+rVV10 found forces of 0.09 eV/Å (rms). Relaxing them in r²SCAN+rVV10 moved atoms by up to 0.20 Å. That took 1 step for the vacancy and 1 step for the saddle.", "Of 6 candidate hops, the potential has a finished band for 4. With no correction for the cell's size, it has the limiting hop's top at 0.69 eV. The lowest hops that this calculation left to the potential are one of 4.25 Å, with its top at 0.96 eV; one of 4.24 Å in the bc plane, at 1.10 eV; one of 4.65 Å along a, at 1.20 eV. Those with no finished band include one of 6.29 Å, whose roughly relaxed middle lies at 1.83 eV.", "By the potential alone, on structures that it relaxed and with its size corrections, joining hops into one network in the bc plane takes 0.20 eV more than its own easiest path.", "Joining hops into one network in all three directions takes 1.14 eV, by a calculation that rests partly on structures which only the potential relaxed.", "In the supercell the potential has 0.69 eV for the saddle that limits its own easiest path, and on the same structures, with no atom moved, a second potential, PET-OMat, has 0.62 eV."]}, "run_times": {"this_property": ["The learned potential PET-MAD, relaxations and nudged elastic bands for a vacancy's hops, then single points of the smaller cell in PET-OMat (47 atoms, at least 4 paths, minima and saddles relaxed again with 287 atoms): 4.0 min on 16 vCPUs (AMD EPYC).", "The learned potential PET-MAD, finite-difference Hessian to precondition DFT's steps, 2 runs (47 atoms): 28 to 29 s each on 4 vCPUs (AMD EPYC).", "r²SCAN+rVV10 single point, 4 runs (47 atoms, 1 k-point, charged cell): 15 to 50 s each on 4 vCPUs, summing to 99 s.", "Together these used 74 vCPU-minutes."]}}